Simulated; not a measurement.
{"formula": "CsLiSiAs2", "space_group": "Cmme", "property": "band gap", "method": {"name": "HSE06, without phonons or spin–orbit coupling, but for the values that name the coupling", "program": "dft", "known_error": "In our tests on 150 semiconductors to which it gave 1 to 4 eV, HSE06 missed the measured gap by 0.3 eV on average, and was up to about 1 eV too narrow in ionic ones."}, "values": {"band_gap_eV": 1.51, "gap_type": "direct", "valence_top_at": "Γ", "conduction_bottom_at": "Γ", "least_direct_gap_eV": 1.51, "band_gap_with_spin_orbit_eV": 1.51}, "structure": {"cell": {"a": 6.131, "b": 14.452, "c": 6.384}, "sites": [["Cs", "4g", 0, 0.25, 0.2365], ["Li", "4c", 0, 0, 0], ["Si", "4b", 0.25, 0, 0.5], ["As", "8m", 0, 0.0951, 0.6861]], "relaxed_in": "r²SCAN+rVV10", "starting_structure": "a calculated one from the Alexandria database"}, "ground_state": {"method": "r²SCAN+rVV10", "program": "dft", "energy_above_hull_meV_per_atom": 56, "band_gap_eV": 1.12, "magnetic_order": "none"}, "notes_on_the_results": {"notes": ["Spin–orbit coupling doesn't change the gap in r²SCAN on this structure, and so is taken not to change HSE06's."]}, "run_times": {"this_property": ["HSE06 single point with band energies (10 atoms, 75 k-points, bands at 6 k-points): 45 s on 16 vCPUs (Intel Xeon).", "r²SCAN single point, 2 runs (10 atoms): 9 s (36 k-points) and 29 s (144 k-points) on 4 vCPUs (Intel Xeon).", "r²SCAN single point with band energies, 2 runs (10 atoms, 36 k-points): 11 s (bands at 4 k-points) and 35 s (bands at 63 k-points) on 4 vCPUs (Intel Xeon).", "r²SCAN+SOC single point with band energies (10 atoms, 36 k-points, with a search for the band edges over many further k-points): 5 s on 16 vCPUs (AMD EPYC).", "Together these used 19 vCPU-minutes.", "Of these, the runs added for a study of the band edges with spin–orbit coupling (methods run: r²SCAN, r²SCAN+SOC) used 6.9 vCPU-minutes.", "A calculation may also rest on runs that weren't added for it."]}}